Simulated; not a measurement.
{"formula": "Y4Rh2IrCu", "space_group": "P4/mmm", "property": "Bader charges", "method": {"name": "r²SCAN, with Bader's analysis of the density", "program": "our DFT code", "known_error": "In our tests on over 100 crystals, our DFT code's and VASP's mean charges of an element differed by 0.01 e in the median, and by about 0.3 e at most, in perchlorates, where our DFT code's match a calculation with all the electrons."}, "notes": ["Sites are numbered by element in the order of the structure's list, and are given only where an element's atoms differ by 0.05 e or more.", "A Bader charge is not an oxidation state: in a salt it's usually smaller, and in an alloy it also counts how the atoms share the space.", "Our own script averages the atoms' charges, and gives any maximum of the density on a bond between two like atoms of a non-metal or metalloid to those atoms.", "Electrons between the atoms, as in an electride, count as an atom's unless the density has a maximum there.", "The values leave out spin–orbit coupling."], "values": {"mean_charges_e": {"Y": 1.61, "Rh": -1.67, "Ir": -1.98, "Cu": -1.14}, "charges_of_unlike_sites_e": {"Rh1": -1.74, "Rh2": -1.59}, "mean_basin_volumes_Å3": {"Y": 14.8, "Rh": 26.2, "Ir": 27.9, "Cu": 21.9}}, "structure": {"cell": {"a": 4.87, "c": 6.798}, "sites": [["Y", "4i", 0, 0.5, 0.2535], ["Rh", "1a", 0, 0, 0], ["Rh", "1d", 0.5, 0.5, 0.5], ["Ir", "1b", 0, 0, 0.5], ["Cu", "1c", 0.5, 0.5, 0]], "relaxed_in": "r²SCAN", "starting_structure": "a calculated one from the Open Quantum Materials Database"}, "ground_state": {"method": "r²SCAN", "program": "our DFT code", "energy_above_hull_meV_per_atom": 41, "magnetic_order": "none"}, "run_times": {"this_property": ["Our DFT code, r²SCAN single point with Bader charges (8 atoms, 490 k-points): 19 s on 4 vCPUs (AMD EPYC)."]}}